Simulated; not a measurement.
{"formula": "OF2", "space_group": "Pnma", "property": "relaxed structure and formation energy", "method": {"name": "r²SCAN+rVV10", "program": "dft", "known_error": "On crystals of molecules or chains in our tests, it missed measured formation enthalpies by 0.07 eV per atom and volumes by 3% on average; but in 131 F-rich crystals, r²SCAN+rVV10, mostly without a U, made every volume smaller than the measured one, by 6% on average. Its competing phases and elements may have used any of our builds. Put on one zero, their energies agreed within 0.13 meV per atom in nine of ten, but about one magnetic run in fifty ended in another state."}, "notes": ["A learned potential took the relaxation's first steps, and DFT finished it. No distortion of lower symmetry was looked for, except any that an order of spins or orbitals brings, so the crystal may be unstable against one.", "The hull is built from a list of measured and predicted phases of these elements, in the same method. Most of those were relaxed by a learned potential and then loosely by DFT, which in a few left the potential's cell as it was.", "The cohesive energy is relative to free atoms, and not to free molecules.", "A label such as F1 counts that element's sites, in the structure's order.", "The formation energy is relative to O₂ molecules and F₂ molecules.", "Our list of phases has no other structure of this formula, so none was compared.", "In a crystal of molecules, the gap in r²SCAN+rVV10 was typically 35 to 45% narrower than by G₀W₀ in our tests."], "structure": {"cell": {"a": 9.57, "b": 3.085, "c": 5.317}, "sites": [["O", "4c", 0.1208, 0.25, 0.0799], ["F", "4c", 0.047, 0.25, 0.3081], ["F", "4c", 0.2612, 0.25, 0.1549]], "relaxed_in": "r²SCAN+rVV10", "before_relaxation": {"source": "a calculated one from the Materials Project", "space_group": "Pnma", "cell": {"a": 9.581, "b": 3.15, "c": 5.411}, "sites": [["O", "4c", 0.1196, 0.25, 0.081], ["F", "4c", 0.0468, 0.25, 0.3091], ["F", "4c", 0.2617, 0.25, 0.1521]]}}, "values": {"formation_energy_eV_per_atom": -0.029, "energy_above_hull_meV_per_atom": 82, "cohesive_energy_eV_per_atom": 1.57, "band_gap_eV": 3.38, "gap_is_direct": false, "least_direct_gap_eV": 3.47, "density_g_per_cm3": 2.28, "volume_Å3_per_atom": 13.08, "magnetic_order": "none", "dimensions_of_bonding": 0, "is_polar": false, "nearest_neighbours_Å": {"O–F": 1.4}, "neighbours": {"O": "2 F at 1.40 Å (104° apart)", "F1": "1 O at 1.40 Å", "F2": "1 O at 1.40 Å"}, "lowest_mixture_of_other_formulas": [{"formula": "OF", "space_group": "C2", "share_of_atoms": 0.667, "formation_energy_eV_per_atom": -0.121, "structure_is_from": "Alexandria"}, {"formula": "F2", "space_group": "Cmce", "share_of_atoms": 0.333, "formation_energy_eV_per_atom": -0.092, "structure_is_from": "the Materials Project"}], "energy_above_that_mixture_meV_per_atom": 82}, "notes_on_the_results": {"notes": ["The strongest bonds, judged by their lengths, form separate OF₂ groups, and the shortest contact between those is F–F at 2.71 Å.", "No moments survive from a start with parallel spins.", "The band gap is indirect, from Γ to the zone-boundary point k = (0, 0, 0.5). The least direct gap lies at a point near k = (0, 0, 0.43). Here k is in the reciprocal axes of the conventional cell."]}, "run_times": {"relaxation_and_ground_state": ["r²SCAN+rVV10 single point (12 atoms, 60 k-points, spin-polarised): 3 s on 16 vCPUs (AMD EPYC).", "r²SCAN+rVV10 relaxation, 3 runs (12 atoms): from 5 s (60 k-points, 4 steps) to 9 s (60 k-points, 11 steps) on 4 vCPUs, summing to 21 s.", "r²SCAN+rVV10 single point with band energies, 3 runs (12 atoms, 60 k-points): from 6 s (bands at 6 k-points) to 7 s (bands at 9 k-points) on 4 vCPUs, summing to 20 s.", "Together these used 3.5 vCPU-minutes."]}}